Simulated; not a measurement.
{"formula": "Sc11Pd4Ag9", "space_group": "Cmmm", "property": "electric field gradients and quadrupole couplings", "method": {"name": "r²SCAN", "program": "dft", "known_error": "In our tests on 74 crystals, 83 quadrupole couplings of various elements lay typically 10% from the measured ones, and within 25% four times in five, though small ones can be far off."}, "caution": "Some of these results are doubtful; see the notes after them.", "values": {"sites": null}, "structure": {"cell": {"a": 13.605, "b": 20.452, "c": 3.32}, "sites": [["Sc", "2a", 0, 0, 0], ["Sc", "4g", 0.2813, 0, 0], ["Sc", "4i", 0, 0.166, 0], ["Sc", "4i", 0, 0.362, 0], ["Sc", "8p", 0.2419, 0.1711, 0], ["Pd", "8q", 0.1502, 0.403, 0.5], ["Ag", "2c", 0.5, 0, 0.5], ["Ag", "8q", 0.1092, 0.2599, 0.5], ["Ag", "8q", 0.1316, 0.0767, 0.5]], "relaxed_in": "r²SCAN", "starting_structure": "a calculated one from the Alexandria database"}, "ground_state": {"method": "r²SCAN", "program": "dft", "energy_above_hull_meV_per_atom": 33, "magnetic_order": "none"}, "notes_on_the_results": {"notes": ["The gradients are for atoms at rest. Vzz is the tensor's principal value of largest size, in 10²¹ V/m², and η its asymmetry. C_Q is the size of eQVzz/h, for ⁴⁵Sc, which has spin 7/2 and Q = −220 mb (Stone, IAEA, INDC(NDS)-0833, 2021). A site's number counts its element's sites in the structure's order. None is given as a value, since a gradient at Sc didn't settle.", "At Sc1, Vzz = +0.55 along b and η = 0.30, so ⁴⁵Sc has C_Q = 2.93 MHz and its highest NQR line at 0.623 MHz. A coarser mesh of k-points changes it by 22%.", "At Sc2, Vzz = +2.10 along a and η = 0.30, so ⁴⁵Sc has C_Q = 11.2 MHz and its highest NQR line at 2.38 MHz.", "The gradient at Sc3 didn't settle, since its Vzz of about −0.53 changes by 0.16 on a coarser mesh of k-points.", "At Sc4, Vzz = +2.25 along b and η = 0.22, so ⁴⁵Sc has C_Q = 11.9 MHz and its highest NQR line at 2.55 MHz.", "At Sc5, Vzz = +1.32 at 89° to its shortest bond (to Pd) and η = 0.59, so ⁴⁵Sc has C_Q = 7.03 MHz and its highest NQR line at 1.45 MHz. A coarser mesh of k-points changes it by 5%.", "Vzz at other sites: Pd +7.84, Ag1 +8.70, Ag2 +3.62, Ag3 −3.06.", "At another element's site that isn't called unsure, a coarser mesh of k-points may change the gradient by up to a quarter, or by 0.04 × 10²¹ V/m² where it is small."]}, "run_times": {"this_property": ["r²SCAN single point with electric field gradients, 2 runs (24 atoms): 38 s (192 k-points) and 88 s (480 k-points) on 16 vCPUs (Intel Xeon)."]}}